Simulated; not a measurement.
{"property": "adsorption energy", "adsorbate": "NF3", "adsorbate_name": "nitrogen trifluoride", "adsorbate_formula": "F3N", "surface": "bare monoclinic HfO₂(-111)", "series": ["Adsorption of fluorinating gases on bare monoclinic HfO₂(-111), changing the gas", "Adsorption of the compounds MF3 on bare monoclinic HfO₂(-111), changing the central atom M", "Adsorption of NF3 on bare oxides, changing the oxide", "Adsorption of NF3 on monoclinic HfO₂(-111), changing how the surface is ended"], "definition": "The energy of the slab with one adsorbate, less those of the relaxed clean slab and the free adsorbate, so that a negative one means binding. It has no zero-point, thermal or spin–orbit term.", "method": "Plane-wave PAW DFT, with a dipole correction and Gaussian smearing of 0.01 eV, extrapolated to none. r²SCAN+rVV10 relaxed the slabs at a cutoff of 570 eV with the Γ point. rev-vdW-DF2, RPBE-D3, HSE06-D3 and ωB97M-V are self-consistent single points on those structures, at 510 eV (570 for ωB97M-V). D3 is the dftd3 library's, with zero damping for RPBE and Becke–Johnson damping for HSE06. The free adsorbate is in a box, at Γ. The DFT code's cutoffs are the middle of a smooth edge, and its single points have its search for lower electronic states. The slab's runs have no spin, and that with the adsorbate was tested for a magnetic state.", "slab": "The slab was cut from the bulk crystal, with 3 trilayers, of which the lowest is held. Its back is bare and relaxed. Its cell has 72 O and 36 Hf, and one adsorbate on one side, which is 0.76 per nm².", "search": "The learned potential PET-MAD with D3 and another learned potential proposed poses from 208 starts and 48 further moves. DFT took a few steps in 13 trials, and went on to relax 6. The search was for the whole molecule, and didn't look for its reactions, whose products may lie much lower. Starts were put in contact, so a barrier may lie between the gas and a structure here.", "known_errors": "Against 25 measured energies of small molecules on bare MgO, TiO₂ and ZnO, r²SCAN+rVV10 passed our check. It missed them by 0.12 eV on average (20% of their mean), always binding too strongly, and changes between like cases by 0.08 eV (23%). The other methods' errors in the energies were 9% in rev-vdW-DF2, 17% in RPBE-D3, 24% in HSE06-D3 and 19% in ωB97M-V. None of those adsorbates had F, so this case counts as unchecked. In 76 adsorptions of molecules on silicon and, less often, its oxide and nitride, mostly weak ones, the mean differences from our values corrected to CCSD(T) were 8% (0.05 eV) for r²SCAN+rVV10, 10% for rev-vdW-DF2, 12% for ωB97M-V, 15% for RPBE-D3 and 17% for HSE06-D3. In 70 random cases, two searches that were at least as thorough as this one differed by over 0.05 eV in five (by up to 1.2 eV, or about 50%), and in a sixth only one of them found a minimum with the molecule whole. So a lower structure is missed in a few per cent or more. In 25 cases, 1.3 to 2 times the area moved the energy by 0.02 eV on average (1%), and 0.19 at most. In 27 cases on nine crystalline faces, a slab half as thick again moved it by 0.01 eV on average (1%) and 0.08 at most, but on rutile TiO₂(110) the thickness moved it by up to 0.3 eV (12%).", "adsorption_energy_eV": {"r²SCAN+rVV10": -0.51, "rev-vdW-DF2": -0.35, "RPBE-D3": -0.2, "HSE06-D3": -0.41, "ωB97M-V": -0.5}, "agreement": "The 5 functionals agree on the sign. They span 0.31 eV, or 61% of r²SCAN+rVV10's value.", "lower_product_from_another_start": {"about": "So in r²SCAN+rVV10 the whole adsorbate is at best metastable. The barrier to this wasn't calculated and may be high, and other products may lie lower.", "binding": "It is split into NO (with O from the slab, with no bond to the surface) and 3 × F (bonded to the surface's Hf). Within the adsorbate 3 F–N bonds opened. Within the slab 2 Hf–O bonds opened.", "energy_from_the_same_zero_eV": {"r²SCAN+rVV10": -6.27, "rev-vdW-DF2": -5.87, "RPBE-D3": -5.64, "HSE06-D3": -5.81, "ωB97M-V": -6.13}}, "in_r²SCAN+rVV10": {"geometry": {"about": "A bond here is a distance within 0.4 Å of the sum of two covalent radii, or 0.3 Å with H.", "binding": "Its N is bonded to 1 Hf of the surface.", "bonds_to_the_surface": {"adsorbate N (which had bonds to 3 F) to surface Hf (which had bonds to 6 O)": {"ang": [2.58], "bond_index_ICOBI": [0.19]}}, "height_of_its_lowest_N_over_the_outermost_O_ang": 1.43, "its_most_changed_bonds_free_and_adsorbed_ang": {"F–N": [[1.381, 1.359], [1.381, 1.367], [1.381, 1.374]]}, "angles_free_and_adsorbed_deg": {"at its bonded N": [[101.6, 101.6, 101.6], [102.8, 102.8, 103.2]]}, "largest_move_in_the_slab_but_for_H_ang": {"Hf": 0.03}, "shortest_distance_to_its_periodic_images_ang": 9.87}, "parts_of_the_energy_eV": {"straining_the_slab": 0.01, "straining_the_adsorbate": 0.02, "joining_the_two_in_those_shapes": -0.54}, "rVV10's_term_within_the_whole_eV": -0.21, "bader_charges_e": {"net_on_the_adsorbate's_atoms": 0.0, "at_its_closest_bonds_before_and_after": {"adsorbate N (which had bonds to 3 F)": [0.88, 0.81], "surface Hf (which had bonds to 6 O)": [2.69, 2.7]}}, "dipole_of_the_free_adsorbate_debye": 0.22, "shift_of_the_vacuum_level_on_adsorption_eV": -0.17, "vibrations": {"about": "Harmonic and unscaled. The slab is fixed. Modes against the surface are rough, and those under 100 cm⁻¹ aren't listed.", "free_per_cm": [1048, 856, 853, 647, 484, 484], "adsorbed_per_cm": [1078, 900, 880, 665, 501, 499, 151, 137, 101], "change_of_zero_point_energy_on_adsorption_eV": 0.04}, "other_relaxed_structures": [{"binding": "1 of its F is bonded to 1 Hf of the surface.", "closest_bonds": ["adsorbate F (which had bonds to 1 N) to surface Hf (which had bonds to 6 O), 2.55 Å"], "energy_from_the_same_zero_eV": -0.43}], "structure": {"about": "In Å, from the slab's nearest atom, with z along the outward normal.", "cell_ang": [[11.87, 0.0, 0.0], [-4.945, 11.033, 0.0], [0.0, 0.0, 26.0]], "adsorbate": ["N 0.30 0.07 2.57", "F 0.72 -1.11 3.14", "F 1.16 0.99 3.09", "F -0.87 0.32 3.22"], "nearest_atoms_of_the_slab": ["Hf 0.00 0.00 0.00", "O -1.20 -1.55 0.68", "O -0.60 2.08 0.59", "O 2.13 3.07 1.13", "O 1.23 -1.75 0.17", "O 2.03 0.57 0.01", "Hf -0.05 -3.43 0.23", "O 1.47 -4.29 1.13", "O -4.13 -0.62 1.13", "O -2.03 0.46 -0.80"]}}, "orbital_levels_from_the_vacuum_eV": {"about": "A thin slab's edges differ from a thick crystal's, and may be those of either face. An empty level within 1.2 eV of the vacuum is left out.", "r²SCAN+rVV10": {"clean_slab_over_the_whole_zone": {"highest_filled": -6.84, "lowest_empty": -2.36}, "free_adsorbate": {"highest_filled": -9.03}, "clean_slab_on_the_mesh": {"highest_filled": -6.86, "lowest_empty": -2.3}, "with_the_adsorbate_on_the_mesh": {"highest_filled": -6.69, "lowest_empty": -2.14, "shares_of_those_on_the_adsorbate": [0.0, 0.01]}}, "HSE06": {"clean_slab_over_the_whole_zone": {"highest_filled": -7.52, "lowest_empty": -1.91}, "free_adsorbate": {"highest_filled": -10.1}, "with_the_adsorbate_on_the_mesh": {"highest_filled": -7.38, "lowest_empty": -1.71, "shares_of_those_on_the_adsorbate": [0.0, 0.03]}}}, "runs_below": "They are those on the slab with its adsorbate, and any that ran out of memory. The references' had like inputs, and are left out with their warnings. The first steps were stopped after six on purpose, which the DFT code can call a failure.", "run_times": ["relaxations with a learned potential, and not DFT (112 atoms): 20 s on one shared H100.", "search for poses with the learned potential PET-MAD-S 1.6.0 and D3 (112 atoms): 1,208 s on 16 vCPUs (AMD EPYC).", "r²SCAN+rVV10 first steps from several poses in the DFT code, 4 runs (112 atoms): 245 to 557 s each on 8 vCPUs (AMD EPYC).", "r²SCAN+rVV10 relaxation, 6 runs (112 atoms): 111 to 301 s each on 8 vCPUs (AMD EPYC, Intel Xeon).", "r²SCAN+rVV10 forces at displaced structures, for vibrations, in the DFT code (112 atoms): 1,076 s on 8 vCPUs (AMD EPYC).", "r²SCAN+rVV10 single point, 4 runs (112 atoms): 339 to 567 s each on 8 vCPUs (AMD EPYC, Intel Xeon).", "rev-vdW-DF2 and RPBE single points, 2 runs (112 atoms): 52 to 55 s each on 8 vCPUs (AMD EPYC).", "HSE06 single point, 2 runs (112 atoms): 16 to 36 s each on one H200.", "ωB97M-V single point, 2 runs (112 atoms): 34 to 39 s each on one H200."]}